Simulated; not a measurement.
{"formula": "Ni3Rh4Si", "space_group": "I4/mmm", "property": "plasma frequency and Fermi velocity", "method": {"name": "r²SCAN", "program": "The DFT code and BoltzTraP2 26.3.1", "known_error": "In our tests on 28 metals, its plasma frequencies missed the measured ones by 13% in the median and were mostly too high, most of all in the magnets Fe and FeSn, at 1.7 and 2.6 times the measured."}, "notes": ["BoltzTraP2 interpolated the bands from 187 irreducible k-points. The sums over the Fermi surface are at 300 K, without spin–orbit coupling. The plasma frequency is Drude's, unscreened. All electrons are taken to have one mean free path λ, which isn't calculated. Correlations that make electrons heavier are left out.", "These are the figures of the magnetic order that is given, and can change much with that order.", "The remaining notes are on the crystal's structure and ground state.", "r²SCAN can give a metal moments that are too large, or that the real one lacks, and can choose the wrong order."], "caution": "The crystal's structure or ground state is in some doubt; see the notes after the results.", "values": {"plasma_frequency_eV": 3.78, "rms_fermi_velocity_1e5_m_per_s": 2.89, "resistivity_times_mean_free_path_1e-16_ohm_m2": 10.6, "lowest_plasma_frequency_eV": 3.6, "highest_plasma_frequency_eV": 3.87, "resistivity_times_mean_free_path_along_best_axis_1e-16_ohm_m2": 10.1, "resistivity_times_mean_free_path_along_worst_axis_1e-16_ohm_m2": 12.0, "spin_polarisation_of_current_percent": -5}, "structure": {"cell": {"a": 4.007, "c": 12.357}, "sites": [["Ni", "2a", 0, 0, 0], ["Ni", "4e", 0, 0, 0.2471], ["Rh", "8g", 0, 0.5, 0.1197], ["Si", "2b", 0, 0, 0.5]], "relaxed_in": "r²SCAN", "starting_structure": "a calculated one from the Alexandria database"}, "ground_state": {"method": "r²SCAN", "program": "dft", "energy_above_hull_meV_per_atom": 68, "magnetic_order": "ferrimagnetic", "kind_of_order_is_decided_in_this_method": false}, "notes_on_the_results": {"notes": ["The plasma frequency is 3.87 eV in the ab plane and 3.60 along c, with a root mean square of 3.78.", "The resistivity times λ is 10.1 × 10⁻¹⁶ Ω m² in the ab plane and 12.0 along c, with a harmonic mean of 10.6.", "The mean plasma frequency is 2.61 eV for the majority spin and 2.74 eV for the minority spin, which add in squares. In these sums the two spins have 0.37 and 0.44 states per eV and atom, with root-mean-square velocities of 2.94 and 2.85 × 10⁵ m/s. With one relaxation time, the current's spin polarisation is 5%, in favour of the minority spin.", "The remaining notes are on the crystal's structure and ground state.", "The magnetic order is undecided, since the lowest states are too close to rank with confidence."]}, "run_times": {"this_property": ["r²SCAN single point with band energies, 3 runs (8 atoms, 864 k-points, spin-polarised): from 17 s (bands at 87 k-points) to 39 s (bands at 320 k-points) on 16 vCPUs (Intel Xeon), summing to 79 s.", "BoltzTraP2, band interpolation and Boltzmann transport, 2 runs (8 atoms, 17 bands): 7 s (87 irreducible k-points) and 8 s (187 irreducible k-points) on 4 vCPUs (AMD EPYC).", "Together these used 22 vCPU-minutes."]}}